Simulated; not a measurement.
{"formula": "C9H15N5O3", "space_group": "P-1", "property": "electric field gradients and quadrupole couplings", "method": {"name": "r²SCAN+rVV10", "program": "dft", "known_error": "In our tests on 74 crystals, 83 quadrupole couplings of various elements lay typically 10% from the measured ones, and within 25% four times in five, though small ones can be far off."}, "notes": ["The gradients are for atoms at rest. Vzz is the tensor's principal value of largest size. A coupling is the size of eQVzz/h, for the isotope's tabulated quadrupole moment Q (Stone, IAEA, INDC(NDS)-0833, 2021). A site's number counts its element's sites in the structure's order.", "Our tests had no ²H, and no ¹⁴N in a molecule. Where water or a CH₃, NH₃ or NH₄ group turns, a measured coupling is an average, and can be far smaller."], "caution": "Some of these results are doubtful; see the notes after them.", "values": {"sites": {"C1": {"Vzz_1e21_V_per_m2": 3.91, "asymmetry": 0.18}, "C2": {"Vzz_1e21_V_per_m2": 0.65, "asymmetry": 0.94}, "C3": {"Vzz_1e21_V_per_m2": 3.67, "asymmetry": 0.1}, "C4": {"Vzz_1e21_V_per_m2": 3.62, "asymmetry": 0.13}, "C5": {"Vzz_1e21_V_per_m2": 1.88, "asymmetry": 1.0}, "C6": {"Vzz_1e21_V_per_m2": 1.02, "asymmetry": 0.71}, "C7": {"Vzz_1e21_V_per_m2": 2.99, "asymmetry": 0.91}, "C8": {"Vzz_1e21_V_per_m2": 3.3, "asymmetry": 0.27}, "C9": {"Vzz_1e21_V_per_m2": 0.66, "asymmetry": 0.23}, "H1": {"Vzz_1e21_V_per_m2": 2.73, "asymmetry": 0.01, "isotope": "2H", "quadrupole_coupling_size_MHz": 0.188, "highest_NQR_line_MHz": 0.142}, "H2": {"Vzz_1e21_V_per_m2": 2.71, "asymmetry": 0.1, "isotope": "2H", "quadrupole_coupling_size_MHz": 0.187, "highest_NQR_line_MHz": 0.145}, "H3": {"Vzz_1e21_V_per_m2": 2.82, "asymmetry": 0.07, "isotope": "2H", "quadrupole_coupling_size_MHz": 0.195, "highest_NQR_line_MHz": 0.15}, "H4": {"Vzz_1e21_V_per_m2": 2.7, "asymmetry": 0.05, "isotope": "2H", "quadrupole_coupling_size_MHz": 0.187, "highest_NQR_line_MHz": 0.142}, "H5": {"Vzz_1e21_V_per_m2": 2.83, "asymmetry": 0.04, "isotope": "2H", "quadrupole_coupling_size_MHz": 0.195, "highest_NQR_line_MHz": 0.149}, "H6": {"Vzz_1e21_V_per_m2": 2.73, "asymmetry": 0.06, "isotope": "2H", "quadrupole_coupling_size_MHz": 0.189, "highest_NQR_line_MHz": 0.144}, "H7": {"Vzz_1e21_V_per_m2": 2.83, "asymmetry": 0.02, "isotope": "2H", "quadrupole_coupling_size_MHz": 0.195, "highest_NQR_line_MHz": 0.148}, "H8": {"Vzz_1e21_V_per_m2": 2.81, "asymmetry": 0.01, "isotope": "2H", "quadrupole_coupling_size_MHz": 0.194, "highest_NQR_line_MHz": 0.146}, "H9": {"Vzz_1e21_V_per_m2": 2.64, "asymmetry": 0.06, "isotope": "2H", "quadrupole_coupling_size_MHz": 0.182, "highest_NQR_line_MHz": 0.139}, "H10": {"Vzz_1e21_V_per_m2": 2.71, "asymmetry": 0.03, "isotope": "2H", "quadrupole_coupling_size_MHz": 0.187, "highest_NQR_line_MHz": 0.141}, "H11": {"Vzz_1e21_V_per_m2": 4.31, "asymmetry": 0.09, "isotope": "2H", "quadrupole_coupling_size_MHz": 0.298, "highest_NQR_line_MHz": 0.23}, "H12": {"Vzz_1e21_V_per_m2": 2.79, "asymmetry": 0.03, "isotope": "2H", "quadrupole_coupling_size_MHz": 0.193, "highest_NQR_line_MHz": 0.146}, "H13": {"Vzz_1e21_V_per_m2": 2.95, "asymmetry": 0.16, "isotope": "2H", "quadrupole_coupling_size_MHz": 0.204, "highest_NQR_line_MHz": 0.161}, "H14": {"Vzz_1e21_V_per_m2": 3.13, "asymmetry": 0.14, "isotope": "2H", "quadrupole_coupling_size_MHz": 0.216, "highest_NQR_line_MHz": 0.17}, "H15": {"Vzz_1e21_V_per_m2": 3.27, "asymmetry": 0.12, "isotope": "2H", "quadrupole_coupling_size_MHz": 0.226, "highest_NQR_line_MHz": 0.176}, "O1": {"Vzz_1e21_V_per_m2": -15.0, "asymmetry": 0.21, "isotope": "17O", "quadrupole_coupling_size_MHz": 9.31, "highest_NQR_line_MHz": 2.77}, "O2": {"Vzz_1e21_V_per_m2": -14.4, "asymmetry": 0.81, "isotope": "17O", "quadrupole_coupling_size_MHz": 8.91, "highest_NQR_line_MHz": 2.43}, "O3": {"Vzz_1e21_V_per_m2": -23.2, "asymmetry": 0.53, "isotope": "17O", "quadrupole_coupling_size_MHz": 14.4, "highest_NQR_line_MHz": 4.11}, "N1": {"Vzz_1e21_V_per_m2": -8.41, "asymmetry": 0.08, "Vzz_axis": "at 81° to its shortest bond (to C)", "isotope": "14N", "quadrupole_coupling_size_MHz": 4.16, "highest_NQR_line_MHz": 3.2}, "N2": {"Vzz_1e21_V_per_m2": -7.91, "asymmetry": 0.17, "Vzz_axis": "at 86° to its shortest bond (to C)", "isotope": "14N", "quadrupole_coupling_size_MHz": 3.91, "highest_NQR_line_MHz": 3.1}, "N3": {"Vzz_1e21_V_per_m2": -6.49, "asymmetry": 0.88, "Vzz_axis": "along b", "isotope": "14N", "quadrupole_coupling_size_MHz": 3.21, "highest_NQR_line_MHz": 3.12}, "N4": {"Vzz_1e21_V_per_m2": -4.7, "asymmetry": 0.66, "Vzz_axis": "at 85° to the line to its nearest atom, an H", "isotope": "14N", "quadrupole_coupling_size_MHz": 2.32, "highest_NQR_line_MHz": 2.12}, "N5": {"Vzz_1e21_V_per_m2": -12.2, "asymmetry": 0.26, "Vzz_axis": "at 70° to its shortest bond (to O)", "isotope": "14N", "quadrupole_coupling_size_MHz": 6.01, "highest_NQR_line_MHz": 4.9}}}, "structure": {"cell": {"a": 7.771, "b": 8.379, "c": 8.881, "alpha": 75.24, "beta": 84.49, "gamma": 65.04}, "sites": [["C", "2i", 0.0653, 0.2533, 0.274], ["C", "2i", 0.1425, 0.8295, 0.158], ["C", "2i", 0.1756, 0.543, 0.1263], ["C", "2i", 0.186, 0.7007, 0.3181], ["C", "2i", 0.2081, 0.3945, 0.4128], ["C", "2i", 0.2273, 0.7012, 0.0496], ["C", "2i", 0.2582, 0.0801, 0.5074], ["C", "2i", 0.3205, 0.2566, 0.6646], ["C", "2i", 0.3339, 0.0852, 0.6485], ["H", "2i", -0.0112, 0.904, 0.1389], ["H", "2i", 0.0035, 0.1567, 0.3231], ["H", "2i", 0.048, 0.6119, 0.756], ["H", "2i", 0.0359, 0.5691, 0.0851], ["H", "2i", 0.0907, 0.7534, 0.4088], ["H", "2i", 0.1476, 0.2166, 0.1719], ["H", "2i", 0.1728, 0.7611, 0.9306], ["H", "2i", 0.2049, 0.9269, 0.144], ["H", "2i", 0.2795, 0.4135, 0.1065], ["H", "2i", 0.3311, 0.6617, 0.3551], ["H", "2i", 0.3542, 0.627, 0.6175], ["H", "2i", 0.3811, 0.6553, 0.0453], ["H", "2i", 0.3734, 0.3924, 0.7989], ["H", "2i", 0.3996, 0.7202, 0.7269], ["H", "2i", 0.4256, 0.159, 0.8837], ["O", "2i", 0.2494, 0.9464, 0.4829], ["O", "2i", 0.3989, 0.6041, 0.7218], ["O", "2i", 0.4827, 0.9163, 0.8769], ["N", "2i", 0.1686, 0.5401, 0.2941], ["N", "2i", 0.1852, 0.2454, 0.3956], ["N", "2i", 0.2645, 0.4033, 0.546], ["N", "2i", 0.3664, 0.2733, 0.7981], ["N", "2i", 0.4124, 0.9245, 0.7508]], "relaxed_in": "r²SCAN+rVV10", "starting_structure": "a measured one from the Crystallography Open Database"}, "ground_state": {"method": "r²SCAN+rVV10", "program": "dft", "energy_above_hull_meV_per_atom": 216, "magnetic_order": "none"}, "notes_on_the_results": {"notes": ["By Löwdin's projections, N1's p orbital along the axis of Vzz holds 1.56 electrons, and the two across it 1.17 each on average; N2's p orbital along the axis of Vzz holds 1.55 electrons, and the two across it 1.19 each on average; N5's p orbital along the axis of Vzz holds 1.52 electrons, and the two across it 1.00 each on average. These counts move charge from anions to cations, so they compare only between sites with like neighbours, and to about 0.03 electron. In our tests such counts followed large changes of a gradient, but not always those of about 10%.", "Where the asymmetry is near 1, Vzz's sign and axis say little.", "The remaining notes are on the crystal's structure and ground state.", "In our tests on crystals of molecules, so narrow a gap in r²SCAN+rVV10 was typically 25 to 40% narrower than HSE06's, which may itself be too narrow."]}, "run_times": {"this_property": ["r²SCAN+rVV10 single point with electric field gradients (64 atoms, 90 k-points): 23 s on 16 vCPUs (AMD EPYC).", "r²SCAN+rVV10 single point (64 atoms, 90 k-points): 44 s on 16 vCPUs (AMD EPYC).", "Together these used 18 vCPU-minutes."]}}